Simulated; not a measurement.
{"title": "The residual resistivity of Mo (bcc) with B between the sites, 3.0 for each 100 of all its sites", "composition, at.%": {"Mo": 97.1, "B": 2.9}, "the perfect crystal": "Mo (bcc), Im-3m (229)", "series": ["The residual resistivity of Mo (bcc) with B between the sites", "The residual resistivity of Mo (bcc) with defects, about 3 for each 100 of all the crystal's sites", "The residual resistivity of conductors with B between the sites, about 3 for each 100 of all the crystal's sites"], "method": "The Kubo–Greenwood formula, summed by our own script on the levels and velocities of plane-wave PAW DFT in VASP 6.6.1, in r²SCAN, PBEsol and LDA, all on structures that PBEsol relaxed at 520 eV on 2×2×2 k-points. Each method has one self-consistent run on each cell, on 8 other inequivalent k-points, at 400 eV, with a Gaussian smearing of 0.1 eV and the PBE PAW datasets B and Mo. The runs have no spin, and no moments were tried. A periodic cell conducts perfectly by itself, so each one's conductivity, as a mean over directions, was summed with an added scattering rate η of 0.1 to 0.5 eV (a Lorentzian's half width), and fitted to 1/(ρ + aη) + cη. The result is the cells' mean ρ, and the extrapolation is our own. The atoms are at rest, so it leaves out phonons, as well as grain boundaries, surfaces, spin–orbit coupling and localisation beyond the cell.", "structures found by": "Three supercells of different shapes each had 200 Mo sites. In each, 6 B atoms were put at random, but at least 2.45 Å apart, on images of one place. That place is the lowest that the learned potential PET-MAD found for a lone one, by relaxing it from 3 holes and points between neighbours. Each cell was shaken and relaxed on PET-MAD, and PBEsol then relaxed its atoms and its cell. The disorder is frozen in, and wasn't annealed. We didn't calculate whether the crystal would hold so much, or would hold it in this form, so a real film may instead have other defects, clusters or a second phase.", "our tests": "We compared about 680 of our results with about 3 defects for each 100 sites, in PBEsol, with the dilute limit by another method and program, which they needn't match exactly. In hosts with ample carriers, about 530 defects with no spin gave a median of 0.99 times that limit, with four fifths between 0.78 and 1.22 times, and all between 0.3 and 2.5. Another 70 weak scatterers, whose limit is under 5 µΩ·cm, gave 0.8 to 2.3 times, and 34 that were run with spin 0.2 to 1.9. In semimetals and other hosts with few carriers, 46 gave 0.1 to 3.3 times. That leaves out the cases that we call unresolved and ten whose guests lay in another place, and no larger amount was compared. The functionals share these errors, so their spread is no bound on them.", "lab check": "This method narrowly passed its lab check on crystals. r²SCAN (or PBEsol, for three with moments) was off by a factor of 1.32 on average, where our limit for passing is 1.35, against the measured residual resistivities of 21 crystals with 2 to 26% of vacancies or solutes. It gave 0.6 to 1.3 times the measured value, but 3.5 times for one nitride whose perfect crystal is unstable. It put in the right order all ten pairs that differ only in amount, and whose measured values differ by over 20%. None had interstitials or exchanged atoms, and none was of NiAl, TiN, Ru, Mo, Rh or Ir.", "results": {"r²SCAN": {"the residual resistivity, in µΩ·cm": 16.8, "the same from each cell alone, µΩ·cm": [16.5, 16.4, 17.5], "the same from η of 0.2 to 0.6 eV, µΩ·cm": 17.7, "the same for the perfect crystal, which should give zero, µΩ·cm": 0.1, "states at the Fermi level, per eV and atom": 0.57, "the perfect crystal's states there": 0.52}, "PBEsol": {"the residual resistivity, in µΩ·cm": 16.3, "the same from each cell alone, µΩ·cm": [15.9, 16.0, 16.9], "the same from η of 0.2 to 0.6 eV, µΩ·cm": 17.1, "the same for the perfect crystal, which should give zero, µΩ·cm": 0.1, "states at the Fermi level, per eV and atom": 0.63, "the perfect crystal's states there": 0.57}, "LDA": {"the residual resistivity, in µΩ·cm": 16.1, "the same from each cell alone, µΩ·cm": [15.8, 15.8, 16.7], "the same from η of 0.2 to 0.6 eV, µΩ·cm": 17.0, "the same for the perfect crystal, which should give zero, µΩ·cm": 0.1, "states at the Fermi level, per eV and atom": 0.63, "the perfect crystal's states there": 0.57}}, "the methods' range, as % of their mean": 4, "the resistivity over the number of defects for each 100 of all the sites, µΩ·cm": {"r²SCAN": 5.6, "PBEsol": 5.4, "LDA": 5.4}, "each element's rough share of the states at the Fermi level within the atoms' spheres, in r²SCAN, %": {"Mo": 100, "B": 0}, "the relaxed cells, in PBEsol": {"density, g/cm³": 10.3, "the perfect crystal's density, g/cm³": 10.5, "swelling over the perfect crystal with as many sites, % by volume (unsure by 0.5 points or more)": 1.9, "a guest's mean number of host atoms within 1.25 times its distance from the second nearest": {"Mo": 6.0}, "the largest principal strain of any cell against the perfect crystal, at equal volumes, % (unsure by up to 2 points)": 0.5, "rms move of the atoms from their sites, Å": 0.12, "shortest and typical distance from an atom of the first element to the nearest of the second, Å": {"B–B": [2.82, 4.95], "B–Mo": [1.99, 2.0], "Mo–Mo": [2.43, 2.67]}}, "the first cell": {"vectors, Å": [[-3.15, -6.262, -12.567], [3.156, -12.519, 6.279], [-14.184, -1.559, 4.712]], "atoms, Å": [["B", -8.04, -9.36, 4.8], ["B", -9.47, -10.93, -7.86], ["B", -4.71, -17.21, -0.01], ["B", -12.62, -12.53, 1.57], ["B", 0.01, -17.2, -4.71], ["B", -4.74, -9.39, 3.14], ["Mo", -9.44, -18.76, -3.16], ["Mo", -7.9, -17.2, -4.77], ["Mo", -6.31, -15.64, -6.34], ["Mo", -6.34, -18.83, -3.2], ["Mo", -4.83, -17.21, -4.82], ["Mo", -3.18, -15.6, -6.33], ["Mo", -1.55, -14.08, -7.86], ["Mo", -1.98, -17.21, -4.73], ["Mo", -14.19, -14.07, -4.71], ["Mo", -12.71, -12.48, -6.24], ["Mo", -14.16, -17.23, -1.55], ["Mo", -12.58, -15.64, -3.17], ["Mo", -11.03, -14.05, -4.74], ["Mo", -9.39, -12.44, -6.27], ["Mo", -7.46, -10.96, -7.86], ["Mo", -6.24, -9.38, -9.46], ["Mo", -4.73, -7.82, -11.01], ["Mo", -12.17, -18.75, 0.01], ["Mo", -10.95, -17.17, -1.62], ["Mo", -9.44, -15.63, -3.2], ["Mo", -7.87, -14.07, -4.74], ["Mo", -6.22, -12.52, -6.25], ["Mo", -4.6, -10.93, -7.85], ["Mo", -3.13, -9.36, -9.43], ["Mo", -7.85, -17.2, -1.62], ["Mo", -6.34, -15.6, -3.22], ["Mo", -4.73, -14.06, -4.72], ["Mo", -3.11, -12.49, -6.27], ["Mo", -1.55, -10.94, -7.87], ["Mo", -4.75, -17.21, -2.0], ["Mo", -3.16, -15.56, -3.16], ["Mo", -1.57, -14.08, -4.72], ["Mo", 0.02, -15.64, -3.16], ["Mo", -15.75, -9.35, -6.28], ["Mo", -14.15, -7.83, -7.89], ["Mo", -14.21, -10.92, -4.72], ["Mo", -12.65, -9.31, -6.24], ["Mo", -11.04, -7.8, -7.86], ["Mo", -14.2, -14.13, -1.62], ["Mo", -12.59, -12.5, -3.24], ["Mo", -11.04, -10.91, -4.73], ["Mo", -9.43, -9.37, -6.31], ["Mo", -7.85, -7.84, -7.86], ["Mo", -6.32, -6.33, -9.44], ["Mo", -12.56, -15.64, -0.03], ["Mo", -10.97, -14.11, -1.65], ["Mo", -9.43, -12.5, -3.19], ["Mo", -7.82, -10.93, -4.71], ["Mo", -6.24, -9.33, -6.24], ["Mo", -4.7, -7.82, -7.85], ["Mo", -3.15, -6.23, -9.43], ["Mo", -10.96, -17.15, 1.6], ["Mo", -9.4, -15.65, -0.02], ["Mo", -7.87, -14.07, -1.6], ["Mo", -6.28, -12.5, -3.14], ["Mo", -4.68, -10.94, -4.69], ["Mo", -3.13, -9.37, -6.27], ["Mo", -15.75, -9.36, -3.14], ["Mo", -7.84, -17.21, 1.59], ["Mo", -6.27, -15.66, -0.01], ["Mo", -4.73, -14.07, -1.59], ["Mo", -3.12, -12.49, -3.14], ["Mo", -1.55, -10.95, -4.73], ["Mo", -3.16, -15.66, 0.01], ["Mo", -1.58, -14.08, -1.57], ["Mo", 0.02, -12.53, -3.15], ["Mo", -0.01, -15.67, -0.02], ["Mo", -14.13, -7.82, -4.66], ["Mo", -12.47, -6.22, -6.28], ["Mo", -14.21, -10.91, -1.62], ["Mo", -12.59, -9.38, -3.14], ["Mo", -11.0, -7.81, -4.69], ["Mo", -9.4, -6.25, -6.29], ["Mo", -12.6, -12.53, -0.43], ["Mo", -10.98, -10.92, -1.64], ["Mo", -9.42, -9.39, -3.16], ["Mo", -7.85, -7.81, -4.68], ["Mo", -6.31, -6.24, -6.27], ["Mo", -4.75, -4.69, -7.87], ["Mo", -12.6, -15.65, 3.17], ["Mo", -11.05, -14.07, 1.55], ["Mo", -9.46, -12.54, -0.05], ["Mo", -7.86, -10.95, -1.59], ["Mo", -6.28, -9.39, -3.12], ["Mo", -4.7, -7.82, -4.69], ["Mo", -3.16, -6.25, -6.29], ["Mo", -9.45, -15.66, 3.15], ["Mo", -7.89, -14.1, 1.56], ["Mo", -6.31, -12.54, -0.02], ["Mo", -4.72, -10.96, -1.55], ["Mo", -3.12, -9.39, -3.13], ["Mo", -1.57, -7.82, -4.71], ["Mo", -6.32, -15.63, 3.19], ["Mo", -4.72, -14.08, 1.58], ["Mo", -3.16, -12.54, -0.01], ["Mo", -1.57, -10.96, -1.56], ["Mo", -14.17, -10.98, 1.58], ["Mo", -1.58, -14.11, 1.58], ["Mo", -0.03, -12.58, 0.04], ["Mo", 1.57, -14.12, 1.59], ["Mo", -15.74, -6.24, -3.14], ["Mo", -14.19, -7.82, -1.56], ["Mo", -12.59, -6.26, -3.13], ["Mo", -12.61, -9.39, -0.02], ["Mo", -11.04, -7.83, -1.56], ["Mo", -9.47, -6.3, -3.09], ["Mo", -7.86, -4.7, -4.29], ["Mo", -12.61, -12.53, 3.56], ["Mo", -11.07, -10.98, 1.55], ["Mo", -9.47, -9.4, -0.01], ["Mo", -7.87, -7.84, -1.55], ["Mo", -6.26, -6.3, -3.07], ["Mo", -4.72, -4.7, -4.69], ["Mo", -11.0, -14.15, 4.77], ["Mo", -9.51, -12.58, 3.13], ["Mo", -7.95, -11.01, 1.52], ["Mo", -6.33, -9.4, 0.02], ["Mo", -4.71, -7.85, -1.54], ["Mo", -3.14, -6.27, -3.15], ["Mo", -1.59, -4.71, -4.72], ["Mo", -9.47, -15.68, 6.3], ["Mo", -7.88, -14.2, 4.71], ["Mo", -6.3, -12.56, 3.09], ["Mo", -4.73, -10.95, 1.57], ["Mo", -3.13, -9.4, 0.0], ["Mo", -1.58, -7.83, -1.58], ["Mo", -4.73, -14.09, 4.71], ["Mo", -3.13, -12.52, 3.12], ["Mo", -1.53, -11.01, 1.54], ["Mo", -0.01, -9.36, 0.05], ["Mo", -1.58, -14.11, 4.71], ["Mo", 0.01, -12.55, 3.15], ["Mo", 1.59, -10.98, 1.68], ["Mo", -14.19, -4.71, -1.56], ["Mo", -14.2, -7.85, 1.57], ["Mo", -12.63, -6.28, 0.0], ["Mo", -11.04, -4.73, -1.55], ["Mo", -12.62, -9.4, 3.16], ["Mo", -11.08, -7.84, 1.56], ["Mo", -9.48, -6.27, 0.0], ["Mo", -7.88, -4.71, -1.45], ["Mo", -6.26, -3.1, -3.07], ["Mo", -11.01, -10.95, 4.78], ["Mo", -9.55, -9.39, 3.17], ["Mo", -7.95, -7.78, 1.53], ["Mo", -6.3, -6.26, 0.02], ["Mo", -4.72, -4.71, -1.54], ["Mo", -3.16, -3.15, -3.14], ["Mo", -11.04, -14.1, 7.9], ["Mo", -9.49, -12.58, 6.35], ["Mo", -7.91, -11.36, 4.72], ["Mo", -6.74, -9.37, 3.12], ["Mo", -4.72, -7.85, 1.57], ["Mo", -3.14, -6.27, -0.01], ["Mo", -1.59, -4.71, -1.58], ["Mo", -7.9, -14.09, 7.85], ["Mo", -6.29, -12.57, 6.3], ["Mo", -4.74, -10.96, 4.67], ["Mo", -2.74, -9.39, 3.12], ["Mo", -1.52, -7.78, 1.53], ["Mo", 0.0, -6.25, -0.01], ["Mo", -3.17, -12.54, 6.25], ["Mo", -1.55, -10.99, 4.72], ["Mo", 0.1, -9.39, 3.15], ["Mo", -0.04, -12.58, 6.24], ["Mo", 1.57, -10.96, 4.75], ["Mo", -14.21, -4.71, 1.58], ["Mo", -12.66, -6.27, 3.13], ["Mo", -11.09, -4.7, 1.56], ["Mo", -9.47, -3.14, 0.01], ["Mo", -12.59, -9.38, 6.29], ["Mo", -11.07, -7.79, 4.71], ["Mo", -9.57, -6.24, 3.07], ["Mo", -7.91, -4.67, 1.59], ["Mo", -6.3, -3.14, 0.03], ["Mo", -11.01, -10.97, 7.91], ["Mo", -9.49, -9.37, 6.32], ["Mo", -7.9, -7.36, 4.72], ["Mo", -6.25, -6.19, 3.12], ["Mo", -4.69, -4.71, 1.57], ["Mo", -3.16, -3.15, -0.01], ["Mo", -1.59, -1.59, -1.57], ["Mo", -9.43, -12.51, 9.44], ["Mo", -7.87, -10.97, 7.84], ["Mo", -6.35, -9.37, 6.24], ["Mo", -4.7, -7.82, 4.68], ["Mo", -3.05, -6.29, 3.1], ["Mo", -1.56, -4.68, 1.56], ["Mo", -0.04, -3.11, 0.0], ["Mo", -1.51, -7.77, 4.73], ["Mo", 0.04, -6.24, 3.14], ["Mo", -12.64, -3.13, 3.14], ["Mo", -12.64, -6.23, 6.28], ["Mo", -11.16, -4.66, 4.7], ["Mo", -9.53, -3.07, 3.08], ["Mo", -7.89, -1.56, 1.56], ["Mo", -8.33, -4.58, 4.7], ["Mo", -6.29, -3.14, 3.15], ["Mo", -4.74, -1.58, 1.55], ["Mo", 0.01, -18.76, -6.25]]}, "run_times": ["relaxations with the learned potential PET-MAD, and not DFT, 5 runs (55 to 206 atoms): 24 to 48 s each on 4 vCPUs (AMD EPYC).", "PBEsol relaxation, in VASP, 8 runs (200 to 206 atoms): 454 to 4,032 s each on 32 vCPUs (AMD EPYC).", "r²SCAN single point with optical matrix elements, in VASP, 6 runs (200 to 206 atoms): 2,000 to 4,896 s each on 32 vCPUs (AMD EPYC, Intel Xeon).", "PBEsol single point with optical matrix elements, in VASP, 6 runs (200 to 206 atoms): 1,331 to 2,777 s each on 32 vCPUs (AMD EPYC, Intel Xeon).", "LDA single point with optical matrix elements, in VASP, 6 runs (200 to 206 atoms): 1,107 to 3,054 s each on 32 vCPUs (AMD EPYC, Intel Xeon)."]}